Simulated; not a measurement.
{"formula": "LuScO3", "space_group": "P6_3/mmc", "property": "orbital make-up of the electronic states", "method": {"name": "r²SCAN, with Löwdin's projections of the states", "program": "our DFT code", "known_error": "In our tests on 61 crystals, our DFT code and VASP agreed within 0.05 eV on a centre and 1 point on a share nine times in ten, but another choice of orbitals often changes a share by 10 to 60% of itself, and typically moves a centre by 0.1 eV, or by 0.3 for an early metal's d and 0.7 for a metal's p."}, "notes": ["Our DFT code projects the states on free atoms' orbitals, made orthogonal by Löwdin's method, and our own script averages over energy, so counts and shares are approximate.", "A shell's centre is the mean energy of the middle 80% of its filled states, over all its element's atoms, and its marks are the means around their 10% and 90% points. Its count includes its share of the bonds, so a formally empty shell has one too.", "What a shell has below the lowest energy that is counted, as in the 2s bands of N, O and F, is left out, so its count can be short.", "Energies are from the valence-band top, and states are counted down to −12 eV. A shell may have gaps between its marks, so its centre is a mean and needn't be a level. Weight in a distant band can pull a mark far out, and the centre too.", "The shares of the highest filled and the lowest empty state are means over any states that are degenerate with them. Those within 0.3 eV can differ, since a flatter band nearby can outweigh that state.", "The rest of the states lies in shells that aren't named, such as most elements' outer s, or in no orbital, as between the atoms. Most metals' empty p shells aren't projected on, so their neighbours' counts and shares take in part of that weight.", "The d shells of Lu and Sc are wide enough to take in part of the neighbours' states, so their weight in the filled states can be too high.", "r²SCAN puts Lu's filled 4f levels too high, so their centre is too shallow, and their share of the highest filled states can be too high.", "These states are calculated without spin–orbit coupling, which would split Lu 4f.", "The remaining notes are on the crystal's structure and ground state.", "The gap in r²SCAN is typically 20 to 30% too narrow, by our tests."], "caution": "The crystal's structure or ground state is in some doubt; see the notes after the results.", "values": {"filled_shells": {"Lu 5d": {"electrons_per_atom": 1.2, "centre_eV": -2.66, "lower_mark_eV": -3.7, "upper_mark_eV": -1.2}, "Lu 4f": {"electrons_per_atom": 14.0, "centre_eV": -1.82, "lower_mark_eV": -2.3, "upper_mark_eV": -1.2}, "Sc 3d": {"electrons_per_atom": 1.2, "centre_eV": -2.96, "lower_mark_eV": -3.7, "upper_mark_eV": -1.5}, "O 2p": {"electrons_per_atom": 5.0, "centre_eV": -2.23, "lower_mark_eV": -3.5, "upper_mark_eV": -0.6}}, "shares_within_0.3_eV_of_the_valence_band_top_percent": {"O 2p": 81, "Lu 4f": 16, "Sc 3d": 1, "Lu 5d": 1, "the rest": 2}, "shares_within_0.3_eV_of_the_conduction_band_bottom_percent": {"Sc 3d": 91, "O 2p": 4, "Lu 5d": 1, "the rest": 4}, "shares_of_the_highest_filled_state_percent": {"O 2p": 85, "Lu 4f": 13, "the rest": 2}, "shares_of_the_lowest_empty_state_percent": {"Sc 3d": 94, "O 2p": 2, "Lu 5d": 1, "the rest": 3}}, "structure": {"cell": {"a": 3.508, "c": 12.288}, "sites": [["Lu", "2a", 0, 0, 0], ["Sc", "2c", "1/3", "2/3", 0.25], ["O", "2b", 0, 0, 0.25], ["O", "4f", "1/3", "2/3", 0.0816]], "relaxed_in": "r²SCAN", "starting_structure": "a calculated one from the Alexandria database"}, "ground_state": {"method": "r²SCAN", "program": "our DFT code", "energy_above_hull_meV_per_atom": 59, "magnetic_order": "none"}, "notes_on_the_results": {"notes": ["The remaining notes are on the crystal's structure and ground state.", "Another structure of this formula, one from the Materials Project in space group Pnma, lies 16 meV per atom below the crystal."]}, "run_times": {"this_property": ["Our DFT code, r²SCAN single point with density of states (10 atoms, 192 k-points, 1,620-point k-mesh for the density of states): 8 s on 16 vCPUs (AMD EPYC)."]}}